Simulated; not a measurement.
{"material": "amorphous Hf₆₃Si₃₁Al₆ oxide", "family": "amorphous high-κ oxides", "design": {"base": "Hf", "second": "Si", "second_percent": 31, "third": "Al", "third_percent": 6, "fourth": null, "fourth_percent": 0, "nitrogen": 0}, "nominal_atomic_percent": {"Al": 2.02, "Hf": 21.21, "O": 66.33, "Si": 10.44}, "method": "One cell of this glass, which learned potentials quenched from the melt and DFT then relaxed. One cell's values scatter about the glass's. Springs kept the hot anions from pairing. So fast a quench leaves more disorder than a real glass has, and the composition may really crystallise or unmix. VASP then calculated the cells in r²SCAN+rVV10 at one k-point, without spin. A cell counts as relaxed if no force is over 0.15 eV/Å. A learned potential proposes how the ions follow a strain or a field, and directions in which it slides are pinned. That can leave one cell's modulus a fifth too high. The moduli are Voigt's averages, an upper bound. Neighbours are counted within 1.32 times the cation's usual distance to its three nearest anions, and their means are over the cations. The mean bond length averages each kind of bond's median. The formation energy is from the elements' crystals and molecules, whose runs had their own cutoff and k-meshes, with no correction. The electrons' responses are plain r²SCAN's. The spectrum is of independent electrons on a finer mesh, with the empty bands raised by HSE06's shift. Tauc's line is fitted where α is 30,000 to 200,000 per cm, and no gap is given where it ends well below the cells' lowest transitions. The index is at 633 nm, from ε∞ in a finite field, with that spectrum's dispersion.", "check_against_measurements": {"summary": "Against measurements on dense films and bulk glasses of oxides and oxynitrides, this method's mean error, and its root-mean-square error in a change, were: density 1% low and 5% (45 cases); Young's modulus 18% low and 21% (29 cases); index 1% high and 3% (34 cases); dielectric constant κ 3% low and 37% (76 cases); Tauc gap 13% low and 23% (31 cases, and 1 with no value). Over amorphous materials of all sorts, they were 1% high and 2% for 50 bond lengths, and 1% high and 13% for 53 coordination numbers. No formation energy or thermal conductivity was compared.", "properties": {"density": {"bar": "met", "least_change_taken_as_resolved": "12%"}, "Young's modulus": {"bar": "missed, with an error in a change of 21% (23% among films), against a bar of 11% and 64% for predicting no change", "least_change_taken_as_resolved": "26%"}, "refractive index": {"bar": "missed, with an error in a change of 4.1% among films, against a bar of 3.5% and 19% for predicting no change", "least_change_taken_as_resolved": "7%"}, "dielectric constant κ": {"bar": "missed, with an error in a change of 37% (45% among films), against a bar of 15% and 90% for predicting no change", "least_change_taken_as_resolved": "57%"}, "Tauc gap": {"bar": "missed, with an error in a change of 23%, against a bar of 9% and 39% for predicting no change", "least_change_taken_as_resolved": "26%"}, "mean bond length": {"bar": "missed, with an error in a change of 2.7% among films, against a bar of 2% and 22% for predicting no change", "least_change_taken_as_resolved": "4%"}, "mean coordination number": {"bar": "missed, with an error in a change of 13% (15% among films), against a bar of 10% and 69% for predicting no change", "least_change_taken_as_resolved": "17%"}}}, "atoms_in_the_cell": {"Al": 2, "Hf": 21, "O": 65, "Si": 10}, "density_g_per_cm3": 7.041, "youngs_modulus_gpa": 119.805, "mean_coordination": 5.485, "mean_bond_length_angstrom": 1.991, "formation_energy_ev_per_atom": -3.44, "bulk_modulus_gpa": 97.773, "shear_modulus_gpa": 46.229, "failures": [], "structure_from_the_learned_potential": {"cubic_cell_side_angstrom": 10.674, "positions_angstrom": {"Al": [[0.268, 1.093, 4.771], [7.821, 4.419, 1.659]], "Hf": [[2.573, 1.19, 8.667], [9.904, 6.571, 0.79], [7.162, 9.435, 0.845], [7.315, 0.342, 6.482], [4.919, 2.688, 6.32], [10.503, 3.276, 2.519], [7.883, 7.375, 8.531], [4.747, 5.187, 9.145], [9.366, 8.186, 5.076], [10.126, 2.053, 7.993], [8.124, 3.265, 4.965], [0.209, 6.407, 8.287], [7.576, 4.128, 7.947], [4.551, 4.244, 3.614], [3.179, 8.061, 9.309], [2.497, 5.976, 0.974], [3.112, 1.204, 3.152], [1.87, 3.703, 5.935], [0.549, 9.703, 7.265], [5.133, 2.003, 0.391], [3.617, 6.767, 5.886]], "O": [[0.856, 6.075, 10.201], [9.076, 8.615, 1.332], [0.609, 0.436, 8.633], [4.471, 2.598, 2.207], [3.715, 6.52, 7.89], [2.971, 4.545, 10.104], [7.854, 9.658, 4.851], [2.006, 6.903, 4.73], [8.617, 4.099, 3.208], [7.619, 6.93, 3.961], [4.215, 8.651, 5.945], [9.187, 3.331, 6.779], [1.204, 1.603, 3.292], [3.244, 10.504, 1.713], [6.186, 5.147, 2.503], [9.549, 7.476, 9.667], [7.548, 5.047, 5.954], [0.728, 6.324, 2.305], [10.124, 6.377, 4.79], [9.812, 2.33, 4.284], [7.504, 1.345, 4.574], [4.662, 1.101, 8.781], [7.411, 7.549, 6.455], [4.656, 9.082, 8.656], [5.37, 6.317, 4.948], [8.646, 2.66, 9.355], [7.917, 6.25, 1.35], [6.832, 10.288, 8.206], [6.723, 5.791, 8.998], [9.564, 4.601, 0.99], [10.441, 8.525, 3.429], [3.092, 10.507, 4.518], [1.026, 4.44, 4.108], [9.881, 8.126, 7.079], [6.014, 3.403, 4.708], [6.924, 2.282, 6.926], [3.517, 2.562, 4.642], [5.507, 3.539, 10.017], [2.537, 10.047, 9.933], [3.042, 2.016, 10.59], [3.596, 4.721, 5.504], [6.136, 8.029, 2.017], [4.123, 6.665, 10.463], [8.221, 0.372, 0.08], [1.08, 2.802, 9.263], [1.497, 3.795, 1.274], [0.812, 1.955, 6.28], [9.207, 0.462, 7.155], [1.165, 5.069, 7.141], [2.32, 8.081, 0.688], [7.317, 2.775, 0.987], [0.131, 10.078, 5.365], [1.515, 8.052, 8.093], [9.045, 5.57, 8.134], [0.675, 10.021, 1.346], [5.638, 10.655, 0.006], [3.457, 5.526, 2.574], [9.893, 2.067, 1.094], [5.087, 0.524, 6.113], [9.291, 0.08, 2.93], [6.944, 8.35, 9.908], [2.614, 10.441, 7.084], [5.494, 4.239, 7.477], [6.686, 10.621, 2.5], [3.116, 2.698, 7.35]], "Si": [[10.099, 9.517, 2.226], [8.545, 1.923, 0.222], [7.794, 0.093, 3.603], [0.821, 6.093, 3.975], [2.01, 3.303, 10.504], [3.791, 10.182, 5.919], [2.184, 9.709, 0.827], [6.911, 6.429, 5.39], [6.814, 6.694, 2.483], [5.482, 10.383, 9.058]]}}, "structure_relaxed_by_dft": {"cubic_cell_side_angstrom": 10.651, "positions_angstrom": {"Al": [[0.274, 1.071, 4.758], [7.815, 4.42, 1.663]], "Hf": [[2.575, 1.184, 8.648], [9.888, 6.566, 0.792], [7.126, 9.41, 0.844], [7.309, 0.335, 6.46], [4.919, 2.68, 6.316], [10.487, 3.268, 2.529], [7.883, 7.384, 8.501], [4.745, 5.184, 9.131], [9.339, 8.177, 5.061], [10.113, 2.054, 7.986], [8.113, 3.265, 4.968], [0.213, 6.391, 8.274], [7.558, 4.124, 7.948], [4.551, 4.229, 3.606], [3.163, 8.041, 9.285], [2.501, 5.961, 0.975], [3.111, 1.203, 3.14], [1.872, 3.674, 5.921], [0.522, 9.693, 7.257], [5.155, 1.992, 0.398], [3.607, 6.739, 5.871]], "O": [[0.868, 6.048, 10.176], [9.04, 8.616, 1.295], [0.611, 0.436, 8.635], [4.468, 2.589, 2.204], [3.705, 6.501, 7.874], [2.985, 4.53, 10.092], [7.823, 9.646, 4.822], [1.996, 6.894, 4.725], [8.616, 4.102, 3.21], [7.611, 6.919, 3.952], [4.215, 8.614, 5.924], [9.172, 3.328, 6.777], [1.2, 1.594, 3.279], [3.246, 10.47, 1.713], [6.182, 5.128, 2.497], [9.541, 7.465, 9.65], [7.531, 5.045, 5.954], [0.722, 6.305, 2.307], [10.101, 6.37, 4.797], [9.79, 2.309, 4.288], [7.47, 1.356, 4.565], [4.667, 1.102, 8.745], [7.379, 7.553, 6.433], [4.634, 9.06, 8.612], [5.355, 6.295, 4.922], [8.633, 2.662, 9.345], [7.905, 6.252, 1.352], [6.837, 10.243, 8.183], [6.709, 5.799, 8.963], [9.542, 4.593, 0.975], [10.384, 8.506, 3.393], [3.081, 10.487, 4.508], [1.022, 4.424, 4.104], [9.823, 8.117, 7.085], [6.007, 3.404, 4.712], [6.926, 2.279, 6.906], [3.508, 2.551, 4.639], [5.523, 3.532, 9.993], [2.544, 10.024, 9.906], [3.058, 2.012, 10.567], [3.592, 4.701, 5.493], [6.103, 8.024, 2.03], [4.123, 6.662, 10.449], [8.185, 0.377, 0.071], [1.084, 2.798, 9.245], [1.505, 3.787, 1.285], [0.816, 1.921, 6.273], [9.204, 0.45, 7.14], [1.171, 5.047, 7.125], [2.297, 8.058, 0.687], [7.307, 2.768, 1.004], [0.111, 10.028, 5.341], [1.501, 8.04, 8.067], [9.028, 5.564, 8.125], [0.667, 10.016, 1.328], [5.612, 10.617, 10.647], [3.451, 5.518, 2.585], [9.89, 2.057, 1.093], [5.08, 0.513, 6.106], [9.238, 0.096, 2.897], [6.921, 8.324, 9.891], [2.603, 10.413, 7.064], [5.48, 4.233, 7.464], [6.627, 10.632, 2.48], [3.11, 2.692, 7.335]], "Si": [[10.058, 9.516, 2.198], [8.535, 1.921, 0.229], [7.746, 0.112, 3.58], [0.816, 6.077, 3.972], [2.015, 3.292, 10.491], [3.785, 10.146, 5.907], [2.178, 9.688, 0.822], [6.893, 6.419, 5.376], [6.792, 6.686, 2.48], [5.475, 10.349, 9.024]]}}, "run_times": ["melt and quench on the learned potential PET-MAD-S 1.6 (with VASP's single points, to correct its pressure), 6 runs (98 to 101 atoms): 4,834 to 5,392 s each on 4 vCPUs (AMD EPYC).", "r²SCAN+rVV10 relaxation in VASP, 6 runs (98 to 101 atoms): 400 to 547 s each on 16 vCPUs (AMD EPYC).", "r²SCAN response to a field in VASP, 4 runs (98 to 101 atoms): 1,226 to 2,034 s each on 16 vCPUs (AMD EPYC, Intel Xeon).", "r²SCAN response to a field in VASP (again, by damped steps, as the Born charges had missed their sum rule) (98 atoms): 2,363 s on 16 vCPUs (AMD EPYC).", "r²SCAN+rVV10 force constants in VASP, 4 runs (98 to 101 atoms): 669 to 955 s each on 16 vCPUs (AMD EPYC).", "r²SCAN+rVV10 elastic constants in VASP, 6 runs (98 to 101 atoms): 675 to 1,462 s each on 16 vCPUs (AMD EPYC, Intel Xeon).", "HSE06 levels in VASP, 4 runs (98 to 101 atoms): 233 to 296 s each on 16 vCPUs (AMD EPYC, Intel Xeon).", "r²SCAN optical spectrum in VASP, 4 runs (98 to 101 atoms): 383 to 879 s each on 16 vCPUs (AMD EPYC, Intel Xeon)."]}